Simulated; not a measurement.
{"formula": "SrSc2(SeO3)4", "space_group": "P-1", "property": "spin–orbit splittings at the band edges", "method": {"name": "r²SCAN with spin–orbit coupling", "program": "dft", "known_error": "In our tests on 11 semiconductors with no atom heavier than tellurium, r²SCAN's split-off energies were typically 5% under the measured ones (in Carrier and Wei, arXiv:cond-mat/0403409), while its gaps are usually too narrow, and its spin splittings have had only one test against measurement (Sakano et al., arXiv:1205.3005)."}, "notes": ["The bands, and so the gap, were made self-consistent with spin–orbit coupling, with no atom moved.", "The crystal has an inversion, which with time reversal keeps every level twofold, so no band's spins are split.", "Coordinates of k are in the reciprocal axes of the conventional cell.", "The remaining notes are on the crystal's structure and ground state.", "The gap in r²SCAN is typically 20 to 30% too narrow, by our tests."], "structure": {"cell": {"a": 5.323, "b": 7.026, "c": 7.769, "alpha": 85.86, "beta": 89.14, "gamma": 84.6}, "sites": [["Sr", "1a", 0, 0, 0], ["Sc", "1b", 0, 0, 0.5], ["Sc", "1e", 0.5, 0.5, 0], ["Se", "2i", 0.0111, 0.5472, 0.7337], ["Se", "2i", 0.478, 0.1924, 0.6921], ["O", "2i", 0.023, 0.7098, 0.5642], ["O", "2i", 0.1489, 0.6528, 0.8983], ["O", "2i", 0.2365, 0.9385, 0.2835], ["O", "2i", 0.2837, 0.0168, 0.6795], ["O", "2i", 0.3016, 0.4285, 0.2198], ["O", "2i", 0.4161, 0.2388, 0.9029]], "relaxed_in": "r²SCAN", "starting_structure": "a guess, made by putting other elements into another crystal's structure, and relaxing or resizing it with learned potentials"}, "values": {"r²SCAN_gap_without_the_coupling_eV": 4.53, "r²SCAN_gap_with_the_coupling_eV": 4.53, "valence_top_at": "zone-boundary point k = (0.5, 0.5, 0)", "conduction_bottom_at": "zone-boundary point k = (0.5, 0.5, 0)", "valence_spin_splitting_meV": 0, "valence_spin_splitting_coefficient_α_eV_Å": 0, "conduction_spin_splitting_meV": 0, "conduction_spin_splitting_coefficient_α_eV_Å": 0}, "ground_state": {"method": "r²SCAN", "program": "dft", "energy_above_hull_meV_per_atom": 2, "magnetic_order": "none"}, "notes_on_the_results": {"notes": ["Without the coupling, neither edge is a threefold level that lies clear of the other bands, so no split-off energy is given."]}, "run_times": {"this_property": ["r²SCAN+SOC single point with band energies (19 atoms, 36 k-points, with a search for the band edges over many further k-points): 22 s on 16 vCPUs (AMD EPYC)."]}}